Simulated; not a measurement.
{"material": "BiOBr on GeS", "family": "stacked monolayers of unlike semiconductors", "design": {"first": "GeS", "second": "BiOBr"}, "what": "The band offsets of one monolayer on another. The barrier for an electron is the second sheet's conduction edge less the first's, and for a hole the first's valence edge less the second's. Where a sheet's two faces are of different elements, the one named last faces the other sheet. A polar sheet's free structure may be given either way up. No sheet's stability was tested. Structures are Cartesian, in Å.", "method": "Each free sheet is relaxed in r²SCAN+rVV10 within its structure type, after a rough relaxation in PBEsol. Its band edges against the vacuum are HSE06's, with r²SCAN's shift by spin–orbit coupling. A slightly strained common cell, relaxed in r²SCAN+rVV10, adds the dipole that joining makes. It stands for a twisted or incommensurate stack, on which the spacing and binding depend. The sheets' mixing of states and screening of each other are left out, as are excitons, and an alloy is one ordered cell. All is in VASP, without spin polarisation.", "check_against_measurements": {"summary": "No barrier for electrons was scored against a measurement in this family. Five between dichalcogenides of Mo, W or Pt were missed by 0.07 eV on average (Baranowski 2017, Li 2021, Catanzaro 2023, Zhao 2024, Zhang 2025). The one that was found for another sheet, from MoS₂ into BN, is converted from two measurements for holes that disagree (Xing 2020, Huberich 2026), and the calculation is 1.3 eV under their mean. The barrier for holes failed its check, mostly through doubtful measurements that it missed by up to 2.8 eV, as from WSe₂ into SnS₂ (Zribi 2019). It was 0.4 to 0.5 eV too small into BN from three dichalcogenides (Ulstrup 2019, Sushko 2020, Magorrian 2022), and 0.4 too large from MoSe₂ into PbI₂ (Xiao 2020). From WS₂ into GaS it is 0.97 eV, against 0.58 for stoichiometric GaS and 0.92 for a sulphur-poor film (Lu 2021). The least change below is a guess from those misses. No binding energy was checked.", "properties": {"barrier for electrons": {"bar": "unchecked", "least_change_taken_as_resolved": "0.6 eV"}}, "failed": {"barrier for holes": "an error in a change of 1.12 eV, against a bar of 0.35 and 1.07 for predicting no change, mostly through three doubtful measurements among nine"}}, "first": {"name": "GeS", "formula": "GeS", "structure_type": "puckered, like black phosphorus", "edges_against_the_facing_vacuum_eV": {"r2SCAN": {"valence": -5.31, "conduction": -3.317}, "HSE06": {"valence": -5.547, "conduction": -3.118}, "HSE06_with_spin_orbit_shift": {"valence": -5.545, "conduction": -3.165}}, "edges_in_this_cell's_zone": ["Γ", "0.68 Å⁻¹ from Γ"], "gap_eV": 2.38, "least_direct_gap_eV": 2.438, "vacuum_rise_from_far_to_facing_side_eV": 0.0, "before_relaxing": {"symbols": ["Ge", "S", "Ge", "S"], "cell": [[3.7125, 0.0, 0.0], [0.0, 4.095, 0.0], [0.0, 0.0, 16.385]], "positions": [[0.0, 0.1638, 9.385], [1.85625, 1.8837, 9.385], [1.85625, 2.2113, 7.0], [0.0, -0.1638, 7.0]]}, "relaxed": {"symbols": ["Ge", "S", "Ge", "S"], "cell": [[3.533215, 0.0, 0.0], [0.0, 4.599905, 0.0], [0.0, 0.0, 16.607049]], "positions": [[3.533215, 0.345989, 9.607049], [1.766607, 1.953964, 9.303468], [1.766607, 2.645942, 7.0], [-0.0, 4.253916, 7.303581]]}}, "second": {"name": "BiOBr", "formula": "BiOBr", "structure_type": "square, like PbFCl", "edges_against_the_facing_vacuum_eV": {"r2SCAN": {"valence": -7.564, "conduction": -4.671}, "HSE06": {"valence": -7.965, "conduction": -4.554}, "HSE06_with_spin_orbit_shift": {"valence": -7.905, "conduction": -4.822}}, "edges_in_this_cell's_zone": ["0.43 Å⁻¹ from Γ", "Γ"], "gap_eV": 3.083, "least_direct_gap_eV": 3.576, "vacuum_rise_from_far_to_facing_side_eV": 0.0, "before_relaxing": {"symbols": ["Br", "Bi", "O", "O", "Bi", "Br"], "cell": [[3.876, 0.0, 0.0], [0.0, 3.876, 0.0], [0.0, 0.0, 19.5568]], "positions": [[0.0, 1.938, 7.0], [1.938, 0.0, 8.57], [0.0, 0.0, 9.7784], [1.938, 1.938, 9.7784], [0.0, 1.938, 10.9868], [1.938, 0.0, 12.5568]]}, "relaxed": {"symbols": ["Br", "Bi", "O", "O", "Bi", "Br"], "cell": [[3.898325, 0.0, 0.0], [0.0, 3.898325, 0.0], [0.0, 0.0, 19.696938]], "positions": [[0.0, 1.949162, 7.0], [1.949162, 0.0, 8.593389], [0.0, 0.0, 9.848469], [1.949162, 1.949162, 9.848469], [0.0, 1.949162, 11.103549], [1.949162, 0.0, 12.696938]]}}, "alignment": "type II, with electrons in BiOBr and holes in GeS, 0.63 eV apart", "barriers_from_first_into_second_eV": {"electron": -1.754, "hole": 2.457}, "stack": {"principal_strains": [[0.0214, -0.0066], [0.0068, -0.0201]], "spacing_A": 3.374, "rigid_binding_meV_per_A2": 13.54, "rise_of_second_sheet_by_the_dipole_eV": -0.097, "before_relaxing": {"symbols": ["Ge", "S", "Ge", "S", "Ge", "S", "Ge", "S", "Ge", "S", "Ge", "S", "Ge", "S", "Ge", "S", "Ge", "S", "Ge", "S", "Ge", "S", "Ge", "S", "Ge", "S", "Ge", "S", "Ge", "S", "Ge", "S", "Ge", "S", "Ge", "S", "Ge", "S", "Ge", "S", "Br", "Bi", "O", "O", "Bi", "Br", "Br", "Bi", "O", "O", "Bi", "Br", "Br", "Bi", "O", "O", "Bi", "Br", "Br", "Bi", "O", "O", "Bi", "Br", "Br", "Bi", "O", "O", "Bi", "Br", "Br", "Bi", "O", "O", "Bi", "Br", "Br", "Bi", "O", "O", "Bi", "Br", "Br", "Bi", "O", "O", "Bi", "Br", "Br", "Bi", "O", "O", "Bi", "Br", "Br", "Bi", "O", "O", "Bi", "Br", "Br", "Bi", "O", "O", "Bi", "Br"], "cell": [[8.575496, 0.0, 0.0], [-3.795463, 19.230091, 0.0], [0.0, 0.0, 26.038987]], "positions": [[-1.135171, 15.094789, 9.607049], [1.255051, 14.711853, 9.303468], [1.627252, 14.133284, 7.0], [4.017472, 13.750348, 7.303581], [1.339021, 11.248771, 9.607049], [3.729243, 10.865834, 9.303468], [4.101443, 10.287266, 7.0], [6.491664, 9.90433, 7.303581], [4.389673, 13.17178, 9.607049], [-1.795601, 12.788843, 9.303468], [-1.4234, 12.210275, 7.0], [0.96682, 11.827339, 7.303581], [-1.711631, 9.325761, 9.607049], [0.678591, 8.942825, 9.303468], [1.050791, 8.364257, 7.0], [3.441012, 7.981321, 7.303581], [0.76256, 5.479743, 9.607049], [3.152783, 5.096807, 9.303468], [3.524983, 4.518238, 7.0], [5.915204, 4.135302, 7.303581], [3.236752, 1.633725, 9.607049], [5.626974, 1.250789, 9.303468], [5.999175, 0.67222, 7.0], [8.389395, 0.289284, 7.303581], [3.813212, 7.402752, 9.607049], [6.203435, 7.019816, 9.303468], [6.575635, 6.441248, 7.0], [0.39036, 6.058312, 7.303581], [6.287404, 3.556734, 9.607049], [0.102131, 3.173798, 9.303468], [0.474331, 2.595229, 7.0], [2.864552, 2.212293, 7.303581], [-3.609363, 18.940807, 9.607049], [-1.21914, 18.557871, 9.303468], [-0.84694, 17.979302, 7.0], [1.543281, 17.596366, 7.303581], [1.915481, 17.017798, 9.607049], [4.305703, 16.634862, 9.303468], [4.677904, 16.056293, 7.0], [-1.507371, 15.673357, 7.303581], [6.246435, 3.666381, 19.038987], [5.339077, 6.288665, 17.445598], [7.070779, 5.41457, 16.190518], [4.514734, 4.540476, 16.190518], [6.246435, 3.666381, 14.935438], [5.339077, 6.288665, 13.342049], [4.597748, 0.17, 19.038987], [3.69039, 2.792285, 17.445598], [5.422091, 1.91819, 16.190518], [2.866046, 1.044095, 16.190518], [4.597748, 0.17, 14.935438], [3.69039, 2.792285, 13.342049], [4.431719, 8.910951, 19.038987], [3.524361, 11.533236, 17.445598], [5.256062, 10.659141, 16.190518], [2.700017, 9.785046, 16.190518], [4.431719, 8.910951, 14.935438], [3.524361, 11.533236, 13.342049], [2.783031, 5.414571, 19.038987], [1.875673, 8.036855, 17.445598], [3.607375, 7.16276, 16.190518], [1.05133, 6.288666, 16.190518], [2.783031, 5.414571, 14.935438], [1.875673, 8.036855, 13.342049], [1.134344, 1.918191, 19.038987], [0.226986, 4.540475, 17.445598], [1.958687, 3.66638, 16.190518], [7.978138, 2.792285, 16.190518], [1.134344, 1.918191, 14.935438], [0.226986, 4.540475, 13.342049], [4.265689, 17.651902, 19.038987], [7.153794, 1.044095, 17.445598], [0.31, 0.17, 16.190518], [2.533988, 18.525996, 16.190518], [4.265689, 17.651902, 14.935438], [7.153794, 1.044095, 13.342049], [2.617002, 14.155521, 19.038987], [1.709644, 16.777806, 17.445598], [3.441345, 15.903711, 16.190518], [0.8853, 15.029616, 16.190518], [2.617002, 14.155521, 14.935438], [1.709644, 16.777806, 13.342049], [0.968315, 10.659141, 19.038987], [0.060956, 13.281426, 17.445598], [1.792658, 12.407331, 16.190518], [-0.763387, 11.533236, 16.190518], [0.968315, 10.659141, 14.935438], [0.060956, 13.281426, 13.342049], [-0.680373, 7.162761, 19.038987], [-1.587731, 9.785045, 17.445598], [0.143971, 8.910951, 16.190518], [6.163421, 8.036856, 16.190518], [-0.680373, 7.162761, 14.935438], [-1.587731, 9.785045, 13.342049], [-0.846402, 15.903711, 19.038987], [-1.75376, 18.525996, 17.445598], [-0.022059, 17.651901, 16.190518], [-2.578104, 16.777806, 16.190518], [-0.846402, 15.903711, 14.935438], [-1.75376, 18.525996, 13.342049], [6.080406, 12.407331, 19.038987], [5.173048, 15.029616, 17.445598], [-1.670746, 14.155521, 16.190518], [4.348704, 13.281426, 16.190518], [6.080406, 12.407331, 14.935438], [5.173048, 15.029616, 13.342049]]}, "relaxed": {"symbols": ["Ge", "S", "Ge", "S", "Ge", "S", "Ge", "S", "Ge", "S", "Ge", "S", "Ge", "S", "Ge", "S", "Ge", "S", "Ge", "S", "Ge", "S", "Ge", "S", "Ge", "S", "Ge", "S", "Ge", "S", "Ge", "S", "Ge", "S", "Ge", "S", "Ge", "S", "Ge", "S", "Br", "Bi", "O", "O", "Bi", "Br", "Br", "Bi", "O", "O", "Bi", "Br", "Br", "Bi", "O", "O", "Bi", "Br", "Br", "Bi", "O", "O", "Bi", "Br", "Br", "Bi", "O", "O", "Bi", "Br", "Br", "Bi", "O", "O", "Bi", "Br", "Br", "Bi", "O", "O", "Bi", "Br", "Br", "Bi", "O", "O", "Bi", "Br", "Br", "Bi", "O", "O", "Bi", "Br", "Br", "Bi", "O", "O", "Bi", "Br", "Br", "Bi", "O", "O", "Bi", "Br"], "cell": [[8.575496, 0.0, 0.0], [-3.795463, 19.230091, 0.0], [0.0, 0.0, 25.722593]], "positions": [[-1.120107, 15.101894, 9.623306], [1.25882, 14.713048, 9.32975], [1.626302, 14.138497, 7.026313], [4.013697, 13.745403, 7.299859], [1.352286, 11.244605, 9.618171], [3.732918, 10.851139, 9.309999], [4.098386, 10.293938, 7.005877], [6.486446, 9.903529, 7.25385], [4.384935, 13.173656, 9.60498], [-1.804762, 12.783242, 9.334536], [-1.417905, 12.222241, 7.021612], [0.961161, 11.822825, 7.321922], [-1.726173, 9.336688, 9.558844], [0.669476, 8.934923, 9.319312], [1.055946, 8.366738, 7.016803], [3.436198, 7.97512, 7.307401], [0.762888, 5.499119, 9.592539], [3.150296, 5.088589, 9.341], [3.528934, 4.524714, 7.030292], [5.9097, 4.129262, 7.322931], [3.228647, 1.632954, 9.584964], [5.61774, 1.241428, 9.327102], [6.005544, 0.681931, 7.017521], [8.383999, 0.285424, 7.305528], [3.825393, 7.407322, 9.612068], [6.210034, 7.004864, 9.315876], [6.581982, 6.444635, 7.018187], [0.391609, 6.049384, 7.284439], [6.291928, 3.555138, 9.624434], [0.09969, 3.17139, 9.323996], [0.473487, 2.603552, 7.017063], [2.857708, 2.208696, 7.286477], [-3.598895, 18.940974, 9.604236], [-1.214267, 18.542546, 9.297692], [-0.850056, 17.979597, 7.0], [1.540168, 17.592468, 7.253605], [1.91135, 17.050691, 9.561838], [4.302896, 16.625652, 9.333374], [4.689425, 16.061448, 7.02959], [-1.507181, 15.662683, 7.315778], [6.245137, 3.665397, 18.721493], [5.342056, 6.288242, 17.111974], [7.070581, 5.415902, 15.848485], [4.514834, 4.542808, 15.844451], [6.243855, 3.664949, 14.576457], [5.335282, 6.287811, 12.957269], [4.5973, 0.169304, 18.722593], [3.687902, 2.79412, 17.111881], [5.422753, 1.918393, 15.848851], [2.866455, 1.045434, 15.84358], [4.599056, 0.175117, 14.584448], [3.701921, 2.806328, 12.983555], [4.429705, 8.910247, 18.721466], [3.525694, 11.533861, 17.110816], [5.254212, 10.660901, 15.846765], [2.700743, 9.783701, 15.842439], [4.425885, 8.907425, 14.580863], [3.525827, 11.534615, 12.966653], [2.782318, 5.414124, 18.722359], [1.874642, 8.036372, 17.113173], [3.607533, 7.161859, 15.846855], [1.051326, 6.288881, 15.842395], [2.787128, 5.41556, 14.579288], [1.86881, 8.03616, 12.96235], [1.136104, 1.918201, 18.721881], [0.226652, 4.540852, 17.109677], [1.958097, 3.667497, 15.847544], [7.97817, 2.790449, 15.843211], [1.129633, 1.918177, 14.578503], [0.22545, 4.525108, 12.979212], [4.266504, 17.652483, 18.721495], [7.154751, 1.044793, 17.113142], [0.310479, 0.170216, 15.848171], [2.534384, 18.527777, 15.843453], [4.270833, 17.651767, 14.58279], [7.149137, 1.050549, 12.959538], [2.617482, 14.15462, 18.722276], [1.707866, 16.777248, 17.108676], [3.443041, 15.902711, 15.848674], [0.883587, 15.027696, 15.843096], [2.617325, 14.154807, 14.57671], [1.711362, 16.759425, 13.001749], [0.968886, 10.657146, 18.720795], [0.063043, 13.281254, 17.112101], [1.792136, 12.407857, 15.848063], [-0.762043, 11.535979, 15.843902], [0.968496, 10.660845, 14.580473], [0.058062, 13.286317, 12.955071], [-0.678742, 7.165044, 18.72251], [-1.590041, 9.786436, 17.10934], [0.144938, 8.909908, 15.849461], [6.16178, 8.036242, 15.842634], [-0.677997, 7.163933, 14.581499], [-1.575347, 9.789082, 13.00511], [-0.847103, 15.904822, 18.721095], [-1.751076, 18.525672, 17.112047], [-0.022765, 17.652708, 15.847034], [-2.578714, 16.777218, 15.84359], [-0.849089, 15.898748, 14.577474], [-1.756769, 18.527122, 12.964265], [6.079516, 12.406211, 18.721858], [5.170593, 15.030315, 17.112854], [-1.670809, 14.155506, 15.847505], [4.34925, 13.283047, 15.843797], [6.081159, 12.412504, 14.580267], [5.171902, 15.031956, 12.964535]]}}, "run_times": ["r²SCAN+rVV10 relaxation of a free sheet in VASP, on 9×8 k-points (4 atoms): 2,018 s on 16 vCPUs (AMD EPYC).", "r²SCAN and HSE06 bands of a free sheet in VASP, on 14×10 k-points (4 atoms): 404 s on 16 vCPUs (AMD EPYC).", "r²SCAN bands of a free sheet with spin–orbit coupling in VASP, on 42×30 k-points (4 atoms): 2,866 s on 16 vCPUs (AMD EPYC).", "r²SCAN+rVV10 relaxation of a free sheet in VASP, on 8×8 k-points (6 atoms): 520 s on 16 vCPUs (AMD EPYC).", "r²SCAN and HSE06 bands of a free sheet in VASP, on 12×12 k-points (6 atoms): 623 s on 16 vCPUs (Intel Xeon).", "r²SCAN bands of a free sheet with spin–orbit coupling in VASP, on 24×24 k-points (6 atoms): 733 s on 16 vCPUs (AMD EPYC).", "r²SCAN+rVV10 search for the stack's spacing in VASP, on 3×2 k-points (106 atoms): 13,351 s on 60 vCPUs (AMD EPYC).", "r²SCAN+rVV10 relaxation of the stack in VASP, on 3×2 k-points (106 atoms): 5,433 s on 60 vCPUs (AMD EPYC).", "r²SCAN+rVV10 energy and dipole of the stack in VASP, on 3×2 k-points (106 atoms): 3,234 s on 60 vCPUs (AMD EPYC).", "r²SCAN+rVV10 energy and dipole of the stack's lower sheet in VASP, on 3×2 k-points (40 atoms): 902 s on 60 vCPUs (AMD EPYC).", "r²SCAN+rVV10 energy and dipole of the stack's upper sheet in VASP, on 3×2 k-points (66 atoms): 1,443 s on 60 vCPUs (AMD EPYC)."]}